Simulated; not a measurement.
{"formula": "Ra3TiS5", "space_group": "I4/mcm", "property": "lattice thermal conductivity", "of": {"temperature_K": 600}, "method": {"name": "the phonons' Boltzmann equation with three-phonon, four-phonon and isotope scattering, and wave-like tunnelling between branches, on forces from r²SCAN+rVV10", "program": "The DFT code, phono3py 4.13 and FourPhonon 1.3, with our own scripts for the force constants", "known_error": "In our tests near 300 K, some in PBEsol, crystals that were too anharmonic for this method or had imaginary modes came out at 0.3 to 4 times the measured value."}, "notes": ["The crystal is taken as perfectly ordered, and any mixing of its elements on one kind of site, as in a solid solution, would usually lower the conductivity, and greatly if their masses differ widely.", "An element's sites are numbered in the order in which the structure lists them.", "Ra is taken as one isotope, and the defects that radioactive decay leaves in a real crystal, which lower its conductivity, are left out.", "Wavevectors q are in the reciprocal axes of the conventional cell.", "The vibrations are calculated without spin–orbit coupling, which can shift them with such heavy atoms.", "The remaining notes are on the crystal's structure and ground state.", "Nearly all the compounds of Ra from which the hull is built are copies of like elements' compounds, so a missing competing phase is likelier than usual.", "The gap in r²SCAN+rVV10 is typically 20 to 30% too narrow, by our tests."], "caution": "Some of these results are doubtful; see the notes after them.", "values": {"conductivity_W_per_m_K": null}, "structure": {"cell": {"a": 8.66, "c": 14.039}, "sites": [["Ra", "4a", 0, 0, 0.25], ["Ra", "8h", 0.1625, 0.6625, 0], ["Ti", "4b", 0, 0.5, 0.25], ["S", "4c", 0, 0, 0], ["S", "16l", 0.1463, 0.6463, 0.3458]], "relaxed_in": "r²SCAN+rVV10", "starting_structure": "a guess, made by putting other elements into another crystal's structure, with its cell estimated from like compounds, by learned potentials and a fit to DFT's volumes"}, "ground_state": {"method": "r²SCAN+rVV10", "program": "dft", "energy_above_hull_meV_per_atom": 0, "magnetic_order": "none"}, "notes_on_the_results": {"notes": ["The conductivity isn't settled, since at 600 K the calculated widths of its phonons are on average 9.8% of their frequencies, and we trust this perturbation theory only up to 8%. The fitted force constants give no imaginary phonon.", "The solution itself came to 0.51 W/(m K), as a mean over directions. That and the figures below may be far off, and count as no values. In our tests, crystals that were too anharmonic mostly came out at 0.4 to 0.9 times their measured conductivities, but CuI at 4 times. The force constants were fitted to the forces in 66 randomly displaced supercells, with Born charges found by perturbation theory with r²SCAN.", "By direction, the solution came to 0.52 W/(m K) in the plane of a and b, and 0.51 along c.", "The heat capacity is 1.39 MJ/(m³ K). In displacements as large as classical thermal motion's, the cubic forces are 26% of the harmonic ones. The strongest bonds set that figure, which says little of a loosely held atom. Over all the modes, most of which carry little heat, the phonons' widths are on average 9.8% of their frequencies. Four-phonon collisions make 21% of the scattering of those that carry the heat.", "Half of the heat is carried by phonons below 30 cm⁻¹, and nine tenths below 150, in a spectrum that reaches 490 and whose widest gap runs from 225 to 407. Half is carried by free paths of over 6.5 nm, in modes that hold 0.70% of the heat capacity. Half is carried by phonons that are faster than 1.8 km/s, and half by those that live longer than 3.6 ps. These medians follow whichever modes still carry the heat, so more scattering can raise them.", "By frequency, in steps of 25 cm⁻¹ from zero, the shares of the heat are 36, 32, 11, 4, 4, 3, 2, 3 and 3%, with 2% above 225. By branch, counted from the lowest at each wavevector, the first 6 carry 23, 24, 19, 1, 0 and 1%, and the other 48 together 32%.", "These are the 8 modes with the largest shares of the heat on this mesh of 490 wavevectors, each with its number of equivalent wavevectors, its frequency, speed and lifetime, and their joint share: branch 3 at q = (1/7, 0, 0), ×4, 18 cm⁻¹, 3.3 km/s, 13 ps, 5.3%; branch 1 at q = (1/7, 0, 0), ×4, 12 cm⁻¹, 2.1 km/s, 25 ps, 4.2%; branch 3 at q = (1/7, 0, 1/5), ×8, 27 cm⁻¹, 3.5 km/s, 5.4 ps, 3.9%; branch 2 at q = (1/7, 0, 1/5), ×8, 16 cm⁻¹, 2.1 km/s, 13 ps, 3.7%; branch 2 at q = (1/7, 0, 0), ×4, 13 cm⁻¹, 2.3 km/s, 16 ps, 3.3%; branch 3 at q = (1/7, 1/7, 0), ×4, 27 cm⁻¹, 3.3 km/s, 7.7 ps, 2.6%; branch 3 at q = (1/7, 1/7, 1/5), ×8, 33 cm⁻¹, 3.2 km/s, 3.9 ps, 2.2%; branch 1 at q = (1/7, 0, 1/5), ×8, 13 cm⁻¹, 1.7 km/s, 12 ps, 2.1%. The modes nearest Γ also stand for the longer waves that the mesh misses, so their shares, and those of the lowest frequencies, depend on the mesh. The four-phonon rates are sampled at random, so the lifetime and share of a mode that is scattered mostly that way can be far off.", "It would be 20% higher without four-phonon scattering, the same with one isotope of each element, and the same by relaxation times. Tunnelling between modes gives 36% of it, or 0.18 W/(m K), which is left out of the shares of the heat above. Our own correction for the longest sound waves, which phono3py's mesh samples poorly, gives 9% of the conductivity. In grains of 100 nm, whose walls scatter every phonon, it is 0.47 W/(m K), or 92% as much. That includes 0.18 W/(m K) of tunnelling, which was calculated again with the walls' scattering added to the modes' widths. Of the heat in those grains, tunnelling aside, half is carried below 33 cm⁻¹ and nine tenths below 169, and the lowest three branches carry 62%. Tunnelling isn't calculated again for the mean values without four-phonon scattering and with one isotope of each element, but is held at 0.18 W/(m K).", "By the fitted force constants, the lowest optical mode at Γ is 42 cm⁻¹, moving the atoms mostly along c, with 99% of its kinetic energy on Ra (85% on Ra1 and 15% on Ra2); and the lowest mode of the waves that double the cell, at q = (1/2, 0, 1/2), is 35 cm⁻¹, with 87% of its kinetic energy on Ra (46% on Ra1 and 40% on Ra2) and 10% on S. Under 40 cm⁻¹ the fit can be off by tens of cm⁻¹, and can hide a weak instability. A mode can be low because its atoms are heavy, so these shares needn't show which atom is held most loosely.", "At 600 K its phonons are strongly damped. Heat then also shifts their frequencies, which is left out, and can change the value by a third or more.", "A separate calculation of its harmonic spectrum, by frozen waves, found no imaginary mode at its own wavevectors."]}, "run_times": {"this_property": ["Drawing of randomly displaced supercells: 2 s on 4 vCPUs (AMD EPYC).", "r²SCAN+rVV10 single point, 70 runs: from 1.9 min (54 atoms, 4 k-points) to 15 min (90 atoms, 12 k-points) on 16 vCPUs (Intel Xeon), summing to 5.2 h.", "r²SCAN DFPT permittivity and Born charges with their ground state (18 atoms, 32 k-points, 64-point k-mesh for the field's response in a reduced basis): 4.5 min on 16 vCPUs (Intel Xeon).", "phono3py and FourPhonon, phonon Boltzmann transport with three-phonon scattering and randomly sampled four-phonon processes, after a fit of force constants to given forces (18 atoms, 490 three-phonon q-points): 4.4 min on 16 vCPUs (AMD EPYC).", "Together these used 86 vCPU-hours."]}}